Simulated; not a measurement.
{"formula": "Cu2CoTi3(PO4)6", "space_group": "P1", "property": "magnetic moments under pressure", "method": {"name": "r²SCAN+U (U = 2.3 eV on Co and 1.4 eV on Ti), from cells of slightly less and more volume with the shape and atoms relaxed, at 0 K", "program": "dft", "known_error": "In our tests of r²SCAN on three strongly magnetic metals, the net moment's fall with pressure was within 12% of the measured one in two of them, but three times too small in YFe₂, and in 29 crystals whose d ln m/d ln V was 1 or more, another meta-GGA found no magnetic order in half, and typically differed by a factor of two in the rest."}, "notes": ["The remaining notes are on the crystal's structure and ground state.", "r²SCAN binds monovalent Cu in oxides too weakly against divalent Cu and the metal, by about 0.1 eV for each Cu atom in our test against measurement. So it makes Cu₂O unstable against CuO and Cu, though the real one is stable.", "r²SCAN+U can choose the wrong magnetic order, or give one to a crystal that really has none.", "With a U, an order of the d orbitals can distort a crystal far more than it really does."], "caution": "Some of these results are doubtful; see the notes after them.", "structure": {"cell": {"a": 8.331, "b": 8.374, "c": 8.571, "alpha": 91.93, "beta": 118.33, "gamma": 118.65}, "sites": [["Cu", "1a", 0, 0, 0], ["Cu", "1a", 0.0025, 0.5006, 0.5032], ["Co", "1a", 0.7191, 0.1378, 0.8581], ["Ti", "1a", 0.295, 0.8622, 0.1522], ["Ti", "1a", 0.2975, 0.3594, 0.6535], ["Ti", "1a", 0.7171, 0.6443, 0.3579], ["P", "1a", 0.2145, 0.9567, 0.7584], ["P", "1a", 0.2176, 0.4485, 0.97], ["P", "1a", 0.4861, 0.7457, 0.5384], ["P", "1a", 0.5299, 0.2543, 0.4728], ["P", "1a", 0.7986, 0.5531, 0.0393], ["P", "1a", 0.8032, 0.046, 0.2567], ["O", "1a", 0.0239, 0.7599, 0.5954], ["O", "1a", 0.0502, 0.2549, 0.9636], ["O", "1a", 0.1812, 0.9551, 0.923], ["O", "1a", 0.1825, 0.4339, 0.7758], ["O", "1a", 0.2002, 0.122, 0.6929], ["O", "1a", 0.2034, 0.6176, 0.0202], ["O", "1a", 0.3048, 0.5857, 0.559], ["O", "1a", 0.3425, 0.0929, 0.2796], ["O", "1a", 0.3679, 0.8096, 0.3814], ["O", "1a", 0.4133, 0.3232, 0.5238], ["O", "1a", 0.4277, 0.9832, 0.8187], ["O", "1a", 0.4473, 0.4998, 0.1203], ["O", "1a", 0.5754, 0.5136, 0.8822], ["O", "1a", 0.5757, 0.0032, 0.1921], ["O", "1a", 0.5788, 0.66, 0.4718], ["O", "1a", 0.6565, 0.1982, 0.6222], ["O", "1a", 0.6763, 0.9019, 0.7264], ["O", "1a", 0.6968, 0.4153, 0.4383], ["O", "1a", 0.8203, 0.89, 0.3369], ["O", "1a", 0.8225, 0.3939, 0.0021], ["O", "1a", 0.8348, 0.0424, 0.0961], ["O", "1a", 0.8358, 0.5851, 0.2349], ["O", "1a", 0.9749, 0.7531, 0.0515], ["O", "1a", 0.9778, 0.2437, 0.4179]], "relaxed_in": "r²SCAN+U (U = 2.3 eV on Co and 1.4 eV on Ti)", "starting_structure": "a calculated one from the Materials Project"}, "values": {"log_moment_slope_with_log_volume": null, "hydrostatic_bulk_modulus_GPa": null}, "ground_state": {"method": "r²SCAN+U", "program": "dft", "energy_above_hull_meV_per_atom": 45, "magnetic_order": "ferromagnetic", "kind_of_order_is_decided_in_this_method": false}, "notes_on_the_results": {"notes": ["Under pressure the cell's shape doesn't follow smoothly, so the numbers that follow may be far off, and don't count as results. With 2% less and more volume (steps of 0.02 in ln V), and the shape and atoms relaxed, in the same magnetic order, the pressure changes by +2.51 and −2.40 GPa, which is a bulk modulus of 123 GPa. Each 1% of volume changes a by 0.30%, b by 0.46% and c by 0.28%, and the angles too. The integral of the spin density's size, which is 0.14 μB per atom, changes by +0.02% when squeezed and by −0.04% when stretched, so d ln m/d ln V is −0.01. The net moment doesn't change.", "The remaining notes are on the crystal's structure and ground state.", "The crystal's relaxation began in space group R3 with 36 atoms in the primitive cell, and didn't keep that symmetry.", "The magnetic order is undecided, since the lowest states are too close to rank with confidence.", "The ground state's Fermi level lies about 0.1 eV above a gap of about 0.6 eV, with 1 electron between them for every 36 atoms, and about 0.3 eV below a gap of about 1.5 eV, with 2 holes between them for every 36 atoms.", "The crystal comes out as a metal with its U, which suits insulators: a U favours moments, and an order of charges or orbitals that would open a gap can be missed."]}, "run_times": {"this_property": ["r²SCAN+U relaxation in a fixed cell, 11 runs (36 atoms, 6×6×6 k-mesh, spin-polarised): from 4.3 min (2 steps) to 27 min (8 steps) on 16 vCPUs, summing to 2.4 h."]}}